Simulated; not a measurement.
{"formula": "Y2Fe14B", "space_group": "P4_2/mnm", "property": "magnetic ground state among collinear orders", "method": {"name": "r²SCAN", "program": "dft", "known_error": "On metals of V to Ni other than oxides and halides in our tests, it told rightly whether a magnet has a net moment or is an antiferromagnet in 82 of 96, made strong magnets' net moments 14% too large on average, and gave moments to 13 of 22 that have no magnetic order. Its competing phases and elements may have used any of our builds. Put on one zero, their energies agreed within 0.13 meV per atom in nine of ten, but about one magnetic run in fifty ended in another state."}, "notes": ["The moments are spins alone, and a site's is that within a sphere whose radius is about 0.4 of its atom's shortest bond.", "A label such as Y1 counts that element's sites, in the structure's order.", "Moments that are too large can reverse the polarisation's sign, as they do in iron.", "In our tests r²SCAN made most magnetic metals' net moments too large, a few by over half. A weak moment can be several times too large, and even a large one may not be real."], "caution": "Some of these results are doubtful; see the notes after them.", "structure": {"cell": {"a": 8.73, "c": 11.988}, "sites": [["Y", "4f", 0.1435, 0.1435, 0], ["Y", "4g", 0.2667, 0.7333, 0], ["Fe", "4c", 0, 0.5, 0], ["Fe", "4e", 0, 0, 0.383], ["Fe", "8j", 0.1835, 0.1835, 0.2539], ["Fe", "8j", 0.4022, 0.4022, 0.2993], ["Fe", "16k", 0.0357, 0.6397, 0.1752], ["Fe", "16k", 0.0656, 0.7264, 0.3718], ["B", "4f", 0.3765, 0.3765, 0]], "relaxed_in": "r²SCAN", "starting_structure": "a measured one from the Crystallography Open Database"}, "values": {"magnetic_order": "ferromagnetic", "kind_of_order_is_decided_in_this_method": true, "net_moment_μB_per_formula_unit": 33.08, "magnetisation_T": 1.69, "site_moments_μB": {"Y1": -0.35, "Y2": -0.39, "Fe1": 2.75, "Fe2": 2.3, "Fe3": 2.96, "Fe4": 2.63, "Fe5": 2.65, "Fe6": 2.5, "B": -0.24}, "spin_polarisation_at_fermi_level_percent": -6, "list_of_orders": [{"order": "parallel spins", "energy_meV_per_magnetic_atom": 0}, {"order": "spins opposed in none of the Fe4–Fe5 pairs at 2.37 Å, half of the Fe1–Fe5 pairs at 2.45 Å, none of the Fe5–Fe6 pairs at 2.49 Å and none of the Fe3–Fe5 pairs at 2.63 Å", "energy_meV_per_magnetic_atom": 69}, {"order": "spins opposed in none of the Fe4–Fe5 pairs at 2.37 Å, all of the Fe1–Fe5 pairs at 2.45 Å, none of the Fe5–Fe6 pairs at 2.49 Å and none of the Fe3–Fe5 pairs at 2.63 Å", "energy_meV_per_magnetic_atom": 75}, {"order": "spins opposed in all of the Fe4–Fe5 pairs at 2.37 Å, none of the Fe1–Fe5 pairs at 2.45 Å, none of the Fe5–Fe6 pairs at 2.49 Å and none of the Fe3–Fe5 pairs at 2.63 Å", "energy_meV_per_magnetic_atom": 140}]}, "measured": ["Measured: saturation magnetisation 1.41 T (300 K).", "Measured: saturation moment per atom 1.85 μB (tetragonal, 4.2 K).", "Measured: saturation moment per atom 1.74 μB (magnetisation measurement)."], "ground_state": {"method": "r²SCAN", "program": "dft", "energy_above_hull_meV_per_atom": 0}, "notes_on_the_results": {"notes": ["By their coarse meshes of k-points, the list's energies can be several meV off.", "The polarisation is averaged over about 0.1 eV, and is negative since it favours the minority spin.", "The opposed moments on Y are too small to count in the order's name, and over 0.5 μB they would make it ferrimagnetic.", "This is the lowest state found from 30 collinear starts. The list's distances and energies, per Fe, are from rougher runs with fewer k-points, on the structure relaxed from parallel spins. With the two compared states relaxed and with the full k-points, the best other state lies 64 meV per Fe higher. The list leaves out further states, from +202 up."]}}